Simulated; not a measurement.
{"formula": "CdIn4Sb4Se", "space_group": "R3m", "property": "Seebeck coefficient against doping and temperature", "of": {"carriers": "electrons"}, "method": {"name": "Boltzmann equation at a constant relaxation time, on r²SCAN's bands with spin–orbit coupling and without rVV10", "program": "The DFT code and BoltzTraP2 26.3.1", "known_error": "In our tests on six undoped semimetals at 300 K, it had the wrong sign in four, and missed the measured coefficients by 9 to 177 μV/K. In later tests with the DFT code on ScAs and WSi₂, whose bands overlap by over 1 eV, it had the right signs, and missed their small coefficients by up to 7 μV/K. In our tests on 18 doped crystals with gaps under 1 eV in r²SCAN, it missed 76 measured coefficients by 24 μV/K in the median, and nine in ten by under 100. Our checks add no k-points between the lines that a note describes, so a value can occasionally be off by several times what they show, above all where many bands cross near an edge, as in a supercell."}, "notes": ["The undoped values hang on the gap, and the coefficient above all on the assumption that electrons and holes have the same relaxation time.", "Each mass is that of one parabolic band with as many electrons and the same conductivity or Seebeck coefficient. Those are of the electrons alone, and count the undoped crystal's own among them.", "The values without an axis are for grains of all orientations side by side.", "While one sign of carrier conducts, the coefficient depends on how the relaxation time changes with energy, and not on its length. The second set of values has scattering in proportion to the density of states, which in doped crystals missed measurements by more, nearly always falling short, and sometimes had the wrong sign.", "Doping only moves the Fermi level in the static crystal's bands, which is crude at 10²¹ per cm³. Phonon drag and polarons are left out, and whether the crystal can be so doped or so heated isn't calculated."], "caution": "Some of these results are doubtful; see the notes after them.", "structure": {"cell": {"a": 4.57, "c": 55.59}, "sites": [["Cd", "3a", 0, 0, 0], ["In", "3a", 0, 0, 0.1983], ["In", "3a", 0, 0, 0.3957], ["In", "3a", 0, 0, 0.5997], ["In", "3a", 0, 0, 0.7968], ["Sb", "3a", 0, 0, 0.1473], ["Sb", "3a", 0, 0, 0.5487], ["Sb", "3a", 0, 0, 0.7458], ["Sb", "3a", 0, 0, 0.9501], ["Se", "3a", 0, 0, 0.3484]], "relaxed_in": "r²SCAN+rVV10", "starting_structure": "a calculated one, made by putting other elements into a structure from the Materials Project or the Crystallography Open Database and relaxing it with the learned potential PET-OMat"}, "values": {"net_doping_per_cm3": [1e+18, 1e+19, 1e+20, 1e+21], "seebeck_coefficient_microvolt_per_K": {"300 K": [-76, -44, null, null], "600 K": [-63, -84, null, null], "900 K": [-68, -104, null, null]}, "seebeck_coefficient_with_scattering_by_density_of_states_microvolt_per_K": {"300 K": [-57, 2, null, null], "600 K": [-56, -8, null, null], "900 K": [-50, -23, null, null]}, "seebeck_coefficient_by_axis_microvolt_per_K": {"a": {"300 K": [-65, -41, null, null], "600 K": [-42, -80, null, null], "900 K": [-44, -96, null, null]}, "c": {"300 K": [-125, -51, null, null], "600 K": [-138, -95, null, null], "900 K": [-145, -128, null, null]}}, "conductivity_over_relaxation_time_1e18_per_ohm_m_s": {"300 K": [0.65, 2.7, null, null], "600 K": [1.2, 2.6, null, null], "900 K": [1.9, 2.7, null, null]}, "conductivity_over_relaxation_time_by_axis_1e18_per_ohm_m_s": {"a": {"300 K": [0.78, 2.9, null, null], "600 K": [1.4, 2.7, null, null], "900 K": [2.2, 2.9, null, null]}, "c": {"300 K": [0.37, 2.4, null, null], "600 K": [0.78, 2.2, null, null], "900 K": [1.3, 2.2, null, null]}}, "undoped_seebeck_coefficient_microvolt_per_K": {"300 K": -26, "600 K": -46, "900 K": -60}, "undoped_seebeck_coefficient_with_scattering_by_density_of_states_microvolt_per_K": {"300 K": -86, "600 K": -64, "900 K": -53}, "undoped_seebeck_coefficient_by_axis_microvolt_per_K": {"a": {"300 K": -11, "600 K": -23, "900 K": -35}, "c": {"300 K": -110, "600 K": -138, "900 K": -146}}, "undoped_conductivity_over_relaxation_time_1e18_per_ohm_m_s": {"300 K": 0.48, "600 K": 1.1, "900 K": 1.9}, "undoped_conductivity_over_relaxation_time_by_axis_1e18_per_ohm_m_s": {"a": {"300 K": 0.61, "600 K": 1.3, "900 K": 2.1}, "c": {"300 K": 0.22, "600 K": 0.68, "900 K": 1.3}}, "undoped_carriers_of_each_sign_per_cm3": {"300 K": 6.5e+17, "600 K": 2.3e+18, "900 K": 5.7e+18}, "fermi_level_above_the_conduction_band_bottom_eV": {"300 K": [0.06, 0.23, null, null], "600 K": [0.08, 0.21, null, null], "900 K": [0.11, 0.19, null, null]}, "conductivity_mass_in_electron_masses": {"300 K": [0.057, 0.1, null, null], "600 K": [0.081, 0.11, null, null], "900 K": [0.11, 0.13, null, null]}, "seebeck_mass_in_electron_masses": {"300 K": [0.047, 0.069, null, null], "600 K": [0.057, 0.073, null, null], "900 K": [0.077, 0.09, null, null]}, "highest_power_factor_over_relaxation_time_1e10_W_per_m_K2_s": {"300 K": null, "600 K": 3.3, "900 K": 12}, "doping_at_that_power_factor_per_cm3": {"300 K": null, "600 K": 7e+19, "900 K": 9e+19}, "seebeck_coefficient_at_that_power_factor_microvolt_per_K": {"300 K": null, "600 K": -60, "900 K": -107}, "gap_of_these_bands_eV": 0.0}, "ground_state": {"method": "r²SCAN+rVV10", "program": "dft", "energy_above_hull_meV_per_atom": 18, "magnetic_order": "none"}, "notes_on_the_results": {"notes": ["The undoped crystal's own electrons and holes change the coefficient by 10 μV/K or more up to 10¹⁸ per cm³ at 300 K, up to 10¹⁸ at 600 K and up to 10¹⁹ at 900 K, and the second set's often at heavier doping and lower temperature too. Those values hang on the gap, and on giving electrons and holes the same relaxation time. r²SCAN can close a real gap. HSE06 gives these bands a gap of 0.09 eV.", "The bands have next to no gap or overlap, against a gap of 0.08 eV without spin–orbit coupling. A narrow gap or an overlap can change much with the method, and these results with it.", "The sums count the calculated bands' states within 1.2 eV of the band edges, with BoltzTraP2's limit on the Fermi function's argument (fd._FD_XMAX) set to 60. For the second set, our script finds the mean squared velocity at each energy in bins of 0.005 meV, on up to eight randomly shifted k-meshes.", "BoltzTraP2 interpolated the bands from 190 k-points that symmetry leaves distinct, and misses further points near the edges by about 2 meV. The crystal's lattice planes lie up to 18.5 Å apart, so each k-point near a band edge was put on a line of 16 across the zone, at right angles to those planes. As a check, the sums were repeated with lines of half as many, and with a Fourier series that is smoother from one line to the next, and on a coarser mesh of the interpolated bands, each time with other random shifts. That changes the given tables of Seebeck coefficients and conductivities by 2% or less, with a coefficient's size taken as at least 86 μV/K and at most 500. Any that it changes by over 5%, or doesn't give, is null, as is an axis's coefficient wherever its conductivity is. So is any mass or power factor that rests on one, or itself changes by over 10%, or whose best doping isn't settled.", "A null Seebeck coefficient at one doping is where the Fermi level would lie over 0.5 eV beyond the gap, which wasn't calculated.", "The highest power factor is sought among the dopings of 10¹⁷ to 10²¹ per cm³ that give the coefficient the carriers' own sign, and leave the Fermi level within 0.5 eV of the gap. At 600 and 900 K it is still rising at one of those limits. At 600 K its coefficient is under 100 μV/K in size, so the carriers' own conduction of heat would leave a poor thermoelectric.", "The remaining notes are on the crystal's structure and ground state.", "In r²SCAN+rVV10, a gap as narrow as this crystal's is often half the real one, or less."]}, "run_times": {"this_property": ["r²SCAN single point, 2 runs (10 atoms): 6 s (25 k-points) and 20 s (289 k-points) on 4 vCPUs (AMD EPYC).", "r²SCAN single point with band energies (10 atoms, 169 k-points, bands at 88 k-points): 12 s on 16 vCPUs (AMD EPYC).", "r²SCAN single point with band energies, 2 runs (10 atoms, 169 k-points, bands at 3 k-points): 14 s each on 4 vCPUs (AMD EPYC).", "r²SCAN+SOC single point with band energies, 5 runs (10 atoms, 196 k-points): from 29 s (bands at 10 k-points) to 4.0 min (bands at 128 k-points) on 16 vCPUs, summing to 6.9 min.", "BoltzTraP2, band interpolation and Boltzmann transport, 4 runs (10 atoms, 26 bands): from 33 s (114 irreducible k-points) to 40 s (190 irreducible k-points) on 4 vCPUs (AMD EPYC), summing to 2.4 min.", "Together these used 2.1 vCPU-hours."]}}